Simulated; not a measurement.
{"formula": "Ti2Al", "space_group": "Cmcm", "property": "plasma frequency and Fermi velocity", "method": {"name": "r²SCAN", "program": "The DFT code and BoltzTraP2 26.3.1", "known_error": "In our tests on 28 metals, its plasma frequencies missed the measured ones by 13% in the median and were mostly too high, most of all in the magnets Fe and FeSn, at 1.7 and 2.6 times the measured."}, "notes": ["BoltzTraP2 interpolated the bands from 5772 irreducible k-points. The sums over the Fermi surface are at 300 K, without spin–orbit coupling, averaged over magnetic domains. The plasma frequency is Drude's, unscreened. All electrons are taken to have one mean free path λ, which isn't calculated. Correlations that make electrons heavier are left out.", "These are the figures of the magnetic order that is given, and can change much with that order."], "caution": "The crystal's structure or ground state is in some doubt; see the notes after the results.", "values": {"plasma_frequency_eV": 2.05, "rms_fermi_velocity_1e5_m_per_s": 2.14, "resistivity_times_mean_free_path_1e-16_ohm_m2": 27.5, "lowest_plasma_frequency_eV": 1.79, "highest_plasma_frequency_eV": 2.35, "resistivity_times_mean_free_path_along_best_axis_1e-16_ohm_m2": 22.1, "resistivity_times_mean_free_path_along_worst_axis_1e-16_ohm_m2": 33.7}, "structure": {"cell": {"a": 2.998, "b": 14.356, "c": 4.648}, "sites": [["Ti", "4c", 0, 0.0634, 0.25], ["Ti", "4c", 0, 0.7295, 0.25], ["Al", "4c", 0, 0.3916, 0.25]], "relaxed_in": "r²SCAN", "starting_structure": "a calculated one from the Open Quantum Materials Database"}, "ground_state": {"method": "r²SCAN", "program": "dft", "energy_above_hull_meV_per_atom": 18, "magnetic_order": "antiferromagnetic"}, "notes_on_the_results": {"notes": ["The plasma frequency is 2.35 eV along a, 1.95 along b and 1.79 along c, with a root mean square of 2.05. On their own k-mesh, these sums have 0.59 states per eV and atom at the Fermi level.", "The resistivity times λ is 22.1 × 10⁻¹⁶ Ω m² along a, 29.3 along b and 33.7 along c, with a harmonic mean of 27.5.", "The remaining notes are on the crystal's structure and ground state.", "Another structure of this formula, one built by analogy with a form of Ti₂Ga, in space group P6_3/mmc, lies 13 meV per atom below the crystal.", "DFT often gives a metal weak moments that the real one lacks, so this one's may not be real.", "In its magnetic order, a distortion strains the crystal by up to 0.3%, which is averaged out in the structure that is given."]}, "run_times": {"this_property": ["r²SCAN single point with band energies, 17 runs (12 atoms, 480 k-points, spin-polarised): from 22 s (bands at 109 k-points) to 74 s (bands at 824 k-points) on 16 vCPUs, summing to 12 min.", "BoltzTraP2, band interpolation and Boltzmann transport, 4 runs (12 atoms): from 5 s (20 bands, 293 irreducible k-points) to 24 s (20 bands, 2,080 irreducible k-points) on 4 vCPUs (Intel Xeon), summing to 42 s.", "BoltzTraP2, band interpolation and Boltzmann transport (12 atoms, 20 bands, 5,772 irreducible k-points): 1.8 min on 32 vCPUs (AMD EPYC).", "Together these used 4.1 vCPU-hours."]}}